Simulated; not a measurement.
{"formula": "HfIn", "space_group": "C2/m", "property": "plasma frequency and Fermi velocity", "method": {"name": "r²SCAN", "program": "The DFT code and BoltzTraP2 26.3.1", "known_error": "In our tests on 28 metals, its plasma frequencies missed the measured ones by 13% in the median and were mostly too high, most of all in the magnets Fe and FeSn, at 1.7 and 2.6 times the measured."}, "notes": ["BoltzTraP2 interpolated the bands from 2018 irreducible k-points. The sums over the Fermi surface are at 300 K, without spin–orbit coupling. The plasma frequency is Drude's, unscreened. All electrons are taken to have one mean free path λ, which isn't calculated. Correlations that make electrons heavier are left out."], "values": {"plasma_frequency_eV": 4.53, "rms_fermi_velocity_1e5_m_per_s": 5.88, "resistivity_times_mean_free_path_1e-16_ohm_m2": 15.1, "lowest_plasma_frequency_eV": 3.49, "highest_plasma_frequency_eV": 4.99, "resistivity_times_mean_free_path_along_best_axis_1e-16_ohm_m2": 13.0, "resistivity_times_mean_free_path_along_worst_axis_1e-16_ohm_m2": 21.8}, "structure": {"cell": {"a": 11.281, "b": 3.232, "c": 5.274, "beta": 114.78}, "sites": [["Hf", "4i", 0.1271, 0, 0.4408], ["In", "4i", 0.3759, 0, 0.0577]], "relaxed_in": "r²SCAN", "starting_structure": "a calculated one from the Alexandria database"}, "ground_state": {"method": "r²SCAN", "program": "dft", "energy_above_hull_meV_per_atom": 53, "magnetic_order": "none"}, "notes_on_the_results": {"notes": ["The plasma frequency is 4.99 eV at 10° from the normal to the bc plane, 4.94 along b and 3.49 at 10° from c, with a root mean square of 4.53. On their own k-mesh, these sums have 0.49 states per eV and atom at the Fermi level.", "The resistivity times λ is 13.0 × 10⁻¹⁶ Ω m² at 7° from the normal to the bc plane, 13.1 along b and 21.8 at 7° from c, with a harmonic mean of 15.1.", "The remaining notes are on the crystal's structure and ground state.", "The crystal lies 53 meV per atom above another structure of this formula, one built by analogy with a form of ZrIn, in space group P4/mmm."]}, "run_times": {"this_property": ["r²SCAN single point with band energies, 3 runs (4 atoms, 512 k-points): from 16 s (bands at 221 k-points) to 16 s (bands at 320 k-points) on 4 vCPUs (AMD EPYC), summing to 48 s.", "r²SCAN single point with band energies, 2 runs (4 atoms, 512 k-points): 9 s (bands at 699 k-points) and 21 s (bands at 2,018 k-points) on 16 vCPUs (Intel Xeon).", "BoltzTraP2, band interpolation and Boltzmann transport, 3 runs (4 atoms, 4 bands): from 7 s (221 irreducible k-points) to 22 s (2,018 irreducible k-points) on 4 vCPUs (Intel Xeon), summing to 36 s.", "Together these used 14 vCPU-minutes."]}}